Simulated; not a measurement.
{"formula": "Bi4Ti3O12", "space_group": "Aea2", "property": "electric field gradients and quadrupole couplings", "method": {"name": "r²SCAN", "program": "dft", "known_error": "In our tests on 74 crystals, 83 quadrupole couplings of various elements lay typically 10% from the measured ones, and within 25% four times in five, though small ones can be far off."}, "notes": ["The gradients are for atoms at rest. Vzz is the tensor's principal value of largest size. A coupling is the size of eQVzz/h, for the isotope's tabulated quadrupole moment Q (Stone, IAEA, INDC(NDS)-0833, 2021, and for Bi arXiv:2503.19488). A site's number counts its element's sites in the structure's order. The gradients are calculated with harder PAW data than usual, which can change the gradients at elements other than Bi by about a tenth.", "Spin–orbit coupling is left out, which can move the gradients at and beside Bi. In our tests it moved some heavy elements' by next to nothing, and Bi's in Bi₂Se₃ by over half.", "The remaining notes are on the crystal's structure and ground state.", "A crystal with this formula and space group has been made, but this one began from another, predicted structure, and needn't have the same arrangement of atoms.", "With spin–orbit coupling a gap in r²SCAN is usually too narrow, so it needn't be nearer the real one than the gap without."], "caution": "Some of these results are doubtful; see the notes after them.", "values": {"sites": {"Bi1": {"Vzz_1e21_V_per_m2": -46.5, "asymmetry": 0.34, "Vzz_axis": "at 39° to its shortest bond (to O)", "isotope": "209Bi", "quadrupole_coupling_size_MHz": 474, "highest_NQR_line_MHz": 78.3}, "Bi2": {"Vzz_1e21_V_per_m2": -49.7, "asymmetry": 0.26, "Vzz_axis": "at 35° to its shortest bond (to O)", "isotope": "209Bi", "quadrupole_coupling_size_MHz": 507, "highest_NQR_line_MHz": 84.1}, "Ti1": {"Vzz_1e21_V_per_m2": -2.5, "asymmetry": 0.35, "isotope": "49Ti", "quadrupole_coupling_size_MHz": 14.9, "highest_NQR_line_MHz": 3.16}, "Ti2": {"Vzz_1e21_V_per_m2": -2.69, "asymmetry": 0.96, "isotope": "49Ti", "quadrupole_coupling_size_MHz": 16.1, "highest_NQR_line_MHz": 3.11}, "O1": {"Vzz_1e21_V_per_m2": -1.94, "asymmetry": 0.99, "isotope": "17O", "quadrupole_coupling_size_MHz": 1.2, "highest_NQR_line_MHz": 0.318}, "O2": {"Vzz_1e21_V_per_m2": 2.61, "asymmetry": 0.24, "isotope": "17O", "quadrupole_coupling_size_MHz": 1.62, "highest_NQR_line_MHz": 0.48}, "O3": {"Vzz_1e21_V_per_m2": -4.22, "asymmetry": 0.53, "isotope": "17O", "quadrupole_coupling_size_MHz": 2.61, "highest_NQR_line_MHz": 0.747}, "O4": {"Vzz_1e21_V_per_m2": -1.91, "asymmetry": 0.26, "isotope": "17O", "quadrupole_coupling_size_MHz": 1.18, "highest_NQR_line_MHz": 0.35}, "O5": {"Vzz_1e21_V_per_m2": -2.59, "asymmetry": 0.88, "isotope": "17O", "quadrupole_coupling_size_MHz": 1.6, "highest_NQR_line_MHz": 0.433}, "O6": {"Vzz_1e21_V_per_m2": -3.79, "asymmetry": 0.96, "isotope": "17O", "quadrupole_coupling_size_MHz": 2.35, "highest_NQR_line_MHz": 0.624}}}, "structure": {"cell": {"a": 33.117, "b": 5.445, "c": 5.529}, "sites": [["Bi", "8b", 0.0666, 0.0444, 0], ["Bi", "8b", 0.2118, 0.0064, -0.0339], ["Ti", "4a", 0, 0, 0.5583], ["Ti", "8b", 0.1282, 0.0225, 0.5563], ["O", "8b", 0.0044, 0.2405, 0.8502], ["O", "8b", 0.059, 0.4882, 0.1071], ["O", "8b", 0.1158, 0.2561, 0.834], ["O", "8b", 0.1177, 0.2716, 0.3357], ["O", "8b", 0.1814, 0.018, 0.5746], ["O", "8b", 0.2501, 0.2591, 0.7593]], "relaxed_in": "r²SCAN", "starting_structure": "a calculated one from the Open Quantum Materials Database"}, "ground_state": {"method": "r²SCAN", "program": "dft", "energy_above_hull_meV_per_atom": 14, "magnetic_order": "none"}, "notes_on_the_results": {"notes": ["By Löwdin's projections, Bi1's p orbital along the axis of Vzz holds 0.61 electrons, and the two across it 0.50 each on average; Bi2's p orbital along the axis of Vzz holds 0.63 electrons, and the two across it 0.50 each on average. These counts move charge from anions to cations, so they compare only between sites with like neighbours, and to about 0.03 electron. In our tests an imbalance of under 0.2 electron followed the gradient poorly.", "Where the asymmetry is near 1, Vzz's sign and axis say little.", "The remaining notes are on the crystal's structure and ground state.", "The crystal's relaxation moved far from the starting structure.", "The crystal lies 14 meV per atom above another structure of this formula, one from the Materials Project in space group Pc.", "The ground state's band edges weren't searched for again with spin–orbit coupling, so its gap with that may be too wide.", "Without spin–orbit coupling, a wide gap in r²SCAN of an oxide of Bi is typically within about 10% of the measured edge of absorption."]}, "run_times": {"this_property": ["r²SCAN single point with electric field gradients (38 atoms, 100 k-points, 800 eV cutoff): 2.3 min on 16 vCPUs (Intel Xeon).", "r²SCAN single point (38 atoms, 100 k-points): 91 s on 16 vCPUs (Intel Xeon).", "Together these used 61 vCPU-minutes."]}}